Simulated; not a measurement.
{"formula": "Sr9Cr5O18", "space_group": "Cmc2_1", "property": "band gap and magnetic moments under pressure", "method": {"name": "r²SCAN+U (U = 1 eV on Cr), from cells of slightly less and more volume with the shape and atoms relaxed, at 0 K", "program": "dft", "known_error": "In our tests of r²SCAN on nine mostly stiff crystals without moments, the gap's dE/d ln V was on average 1.0 eV from the measured one and its dE/dP 7 meV per GPa, though a soft crystal's error per GPa can be many times that, and those tests say nothing of a magnet's slopes."}, "notes": ["The remaining notes are on the crystal's structure and ground state.", "In our tests on oxides, the gap in r²SCAN with a U missed measured ones by 0.5 eV on average, and was about as often too wide as too narrow.", "r²SCAN+U can choose the wrong magnetic order, or give one to a crystal that really has none."], "caution": "Some of these results are doubtful; see the notes after them.", "structure": {"cell": {"a": 30.098, "b": 5.403, "c": 10.797}, "sites": [["Sr", "4a", 0, -0.0115, 0], ["Sr", "8b", 0.0841, 0.0057, 0.247], ["Sr", "8b", 0.0845, 0.4854, 0.0003], ["Sr", "8b", 0.2033, -0.0002, 0.748], ["Sr", "8b", 0.2059, 0.4845, 0.9976], ["Cr", "4a", 0, 0.4343, 0.7811], ["Cr", "8b", 0.1443, 0.0094, 0.4977], ["Cr", "8b", 0.1536, 0.4995, 0.7478], ["O", "4a", 0, 0.1025, 0.7589], ["O", "4a", 0, 0.4773, 0.9466], ["O", "8b", 0.0525, 0.4611, 0.2274], ["O", "8b", 0.0782, 0.0057, 0.4985], ["O", "8b", 0.145, 0.2436, 0.8686], ["O", "8b", 0.1414, 0.2728, 0.6288], ["O", "8b", 0.1412, 0.2745, 0.3671], ["O", "8b", 0.1461, 0.2444, 0.1263], ["O", "8b", 0.2117, 0.0292, 0.497], ["O", "8b", 0.2129, 0.4987, 0.7483]], "relaxed_in": "r²SCAN+U (U = 1 eV on Cr)", "starting_structure": "a calculated one from the Materials Project"}, "values": {"gap_slope_with_pressure_meV_per_GPa": null, "gap_slope_with_log_volume_eV": null, "least_direct_gap_slope_with_log_volume_eV": -3.65, "log_moment_slope_with_log_volume": 0.28, "hydrostatic_bulk_modulus_GPa": 117}, "ground_state": {"method": "r²SCAN+U", "program": "dft", "energy_above_hull_meV_per_atom": 0, "band_gap_eV": 0.49, "magnetic_order": "ferrimagnetic", "kind_of_order_is_decided_in_this_method": false}, "notes_on_the_results": {"notes": ["With 2% less and more volume (steps of 0.02 in ln V), and the shape and atoms relaxed, in the same magnetic order, the pressure changes by +2.46 and −2.23 GPa, which is a bulk modulus of 117 GPa. Each 1% of volume changes a by 0.33%, b by 0.34% and c by 0.34%.", "The r²SCAN+U gap changes by +62 meV when squeezed and by −72 meV when stretched. Those make no single slope, as the top of the valence bands moves to another k-point when squeezed. The squeezed side alone gives a dE/d ln V of −3.11 eV and the stretched side −3.60, and neither counts as a result.", "The least direct gap changes by +75 meV when squeezed and by −71 meV when stretched, so its dE/d ln V is −3.65 eV and its dE/dP is 31.1 meV per GPa.", "The integral of the spin density's size, which is 0.40 μB per atom, changes by −0.56% when squeezed and by +0.55% when stretched, so d ln m/d ln V is 0.28.", "The remaining notes are on the crystal's structure and ground state.", "The magnetic order is undecided, since the lowest states are too close to rank with confidence."]}, "run_times": {"this_property": ["r²SCAN+U relaxation in a fixed cell, 6 runs (64 atoms, 60 k-points, spin-polarised): from 5.9 min (4 steps) to 15 min (7 steps) on 16 vCPUs (Intel Xeon), summing to 62 min.", "r²SCAN+U single point with band energies, 3 runs (64 atoms, 60 k-points, bands at 28 k-points, spin-polarised): 4.2 to 8.5 min each on 16 vCPUs (Intel Xeon), summing to 18 min.", "Together these used 21 vCPU-hours."]}}